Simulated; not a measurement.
{"material": "amorphous Ge₂₂S₇₈", "nominal_atomic_percent": {"Ge": 22.0, "S": 78.0}, "how_its_cells_were_made": "A learned potential (a NEP) cooled 6 melts of about 100 atoms (starting temperature 1200 K) at 0.7 K/ps, under 0.3 GPa, and another, PET-MAD, annealed them. VASP, in r²SCAN+rVV10 without spin, then relaxed each glass's atoms and volume at 0 K. The melts were cooled under a load, which was chosen to bring six trial glasses near their measured densities. So fast a quench leaves more disorder than a real glass has, and the composition may really crystallise or unmix.", "cell": "Number 4 of 6. One cell's values scatter about the glass's.", "atoms_in_the_cell": {"Ge": 22, "S": 78}, "structure": {"method": "A learned potential's quench, last relaxed in r²SCAN+rVV10 by our DFT code.", "cubic_cell_side_angstrom": 14.145, "positions_angstrom": {"Ge": [[6.2, 13.34, 9.54], [2.74, 4.42, 3.7], [8.92, 3.67, 0.45], [2.58, 1.11, 4.93], [0.21, 9.36, 5.88], [10.95, 3.72, 8.47], [1.89, 8.13, 11.6], [4.32, 12.32, 4.58], [11.3, 10.36, 8.9], [9.13, 2.46, 11.91], [10.91, 1.38, 2.49], [11.83, 1.41, 10.0], [1.61, 12.42, 6.77], [13.16, 8.88, 2.67], [8.39, 2.33, 4.66], [12.78, 0.27, 0.62], [6.28, 4.05, 2.75], [13.37, 12.4, 9.32], [5.82, 0.66, 6.36], [2.16, 7.77, 3.44], [5.35, 11.47, 12.19], [5.48, 9.03, 3.74]], "S": [[8.94, 4.52, 9.19], [6.37, 13.09, 5.05], [10.5, 0.69, 11.63], [1.15, 9.33, 2.22], [7.06, 1.95, 2.91], [13.96, 8.72, 8.02], [11.86, 12.17, 7.69], [4.5, 3.06, 10.65], [11.93, 8.4, 8.05], [4.29, 7.38, 2.84], [4.17, 3.96, 2.04], [4.97, 4.91, 11.45], [9.7, 7.21, 0.08], [10.58, 14.07, 0.83], [5.81, 9.48, 13.09], [6.14, 0.27, 11.53], [12.34, 3.58, 10.23], [2.49, 2.65, 10.75], [3.66, 11.59, 6.57], [7.52, 8.73, 2.82], [2.18, 8.34, 5.59], [7.63, 1.86, 6.71], [9.01, 12.03, 10.13], [8.57, 9.57, 4.4], [6.68, 4.97, 4.77], [1.21, 5.84, 2.89], [1.35, 0.49, 6.68], [11.94, 10.7, 2.18], [7.92, 1.89, 13.71], [2.58, 10.58, 13.73], [0.25, 6.71, 11.01], [11.74, 5.04, 6.8], [13.1, 1.04, 2.69], [10.55, 3.52, 1.98], [0.08, 5.83, 12.9], [13.45, 4.09, 6.3], [12.47, 11.13, 0.23], [7.5, 9.23, 11.96], [12.66, 8.44, 4.8], [13.97, 12.55, 0.25], [9.03, 10.22, 12.99], [12.48, 10.9, 10.72], [10.44, 7.3, 2.01], [2.02, 5.32, 13.23], [3.5, 5.25, 5.65], [10.1, 0.93, 4.51], [9.12, 10.17, 9.24], [7.37, 5.14, 1.14], [10.9, 1.55, 7.98], [0.76, 5.02, 7.6], [2.9, 13.62, 3.48], [2.91, 7.19, 13.38], [9.94, 4.37, 12.72], [13.75, 0.3, 10.07], [0.22, 11.52, 5.3], [4.47, 10.84, 2.94], [7.83, 8.47, 5.93], [8.27, 13.3, 8.69], [4.47, 2.14, 5.43], [6.91, 12.95, 12.79], [12.45, 6.99, 1.7], [3.44, 12.29, 13.03], [1.38, 2.68, 3.93], [5.84, 9.12, 5.97], [5.38, 11.31, 9.95], [2.47, 4.11, 7.08], [3.58, 6.77, 9.02], [8.7, 4.57, 4.73], [1.34, 11.8, 8.89], [5.35, 6.09, 9.81], [4.82, 0.41, 8.32], [13.26, 1.96, 13.34], [3.13, 8.63, 9.8], [2.25, 1.35, 12.37], [10.45, 8.71, 13.07], [1.09, 10.08, 12.37], [8.05, 2.83, 9.95], [1.12, 2.24, 13.82]]}}, "density": {"method": "The volume that VASP's r²SCAN+rVV10 gave after the learned potential's quench.", "known_error": "It was about 4% under the measured density in 32 chalcogenide glasses and films.", "g_per_cm3": 2.4}, "thermal_conductivity": {"method": "Calculated by the harmonic theory of Allen and Feldman, in r²SCAN+rVV10 without spin, by our plane-wave PAW DFT code. That relaxed the cell's atoms again at its volume, to 0.003 eV/Å, and found its force constants by perturbation theory, at 300 eV and Γ. They were interpolated to 4×4×4 wavevectors, with the long-ranged forces of the Born charges. A mode's diffusivity sums its couplings to the others by the heat flux, and we gave that sum's delta function a Gaussian's standard deviation of 0.64 meV, which is four spacings of the lower half of the modes. The modes have Bose–Einstein statistics, and the structure is frozen at every temperature. Anharmonicity, the long free paths of sound waves, any electrons' heat and a film's interfaces are left out.", "known_error": "It usually reads low, and it failed its check on changes. For about 35 chalcogenide glasses and films at room temperature, it gave a median of about 0.75 of the measured value, and 0.6 to 1.15 for eight in ten. Most bulk selenides read about 0.7, as did Ge₂Sb₂Te₅, the best-measured film, while one laboratory's films and two Te-rich glasses mostly read high. It followed the changes among bulk Ge–Ga–Se glasses, but among like tellurides it did worse than assuming none. Other temperatures are unchecked, and many such glasses soften or crystallise below 600 K.", "cautions": ["Some of these results are doubtful; see the notes after them."], "at_300_k_w_per_m_k": 0.171, "along_x_y_and_z_at_300_k_w_per_m_k": [0.186, 0.178, 0.147], "by_temperature_w_per_m_k": {"100 K": 0.138, "150 K": 0.154, "200 K": 0.163, "250 K": 0.168, "300 K": 0.171, "400 K": 0.174, "500 K": 0.176, "600 K": 0.177}, "notes_on_the_results": {"cautions": ["In this cell, some interpolated modes away from Γ are imaginary, and are left out."]}}, "dielectric_response": {"method": "Perturbation theory in r²SCAN+rVV10 by our DFT code, on one shifted k-point, with the ions' part from the harmonic modes at Γ. One soft mode can dominate that part in a cell.", "known_error": "These weren't checked against measurements, and defect levels in a quenched cell's gap can inflate them. In 99 chalcogenide cells the electronic constant was a median 6% above that of a method in VASP, and the static one 9%.", "electronic_dielectric_constant": 4.24, "static_dielectric_constant": 5.33, "mean_born_charges_e": {"Ge": 2.41, "S": -0.68}}, "run_times": ["r²SCAN+rVV10 relaxation, perturbation theory with a field and Allen–Feldman sums in our DFT code (100 atoms): 571 s on 16 vCPUs (AMD EPYC)."]}